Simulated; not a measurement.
{"formula": "Cr2N", "space_group": "P-31m", "property": "dilute substitutional solute", "of": {"solute": "Cu"}, "method": {"name": "r²SCAN supercell, relaxed in a fixed cell and corrected for its strain", "program": "dft", "known_error": "In pure non-magnetic metals, plain r²SCAN missed 22 measured heats of solution by 0.13 eV on average and up to 0.5, 32 changes of volume by 0.6 Å³ and up to 3.8, with transition metals' the worst, and 18 bindings with a vacancy by 0.07 eV and up to 0.2, and all three heats at saturation were 0.3 to 0.7 eV too high; no compound was checked; no magnet was checked in this functional."}, "notes": ["One atom of Cu took the place of one of Cr or N in an antiferromagnetic supercell of 72 atoms that repeats every 9.7 Å, and the atoms were relaxed in the fixed cell. Each of four unlike sites was calculated.", "An element's sites are numbered in the order in which the structure lists them.", "The remaining notes are on the crystal's structure and ground state.", "A real form can lie above another if it is made at high pressure or temperature. DFT can also misrank two forms, as r²SCAN puts rutile above anatase, and hcp Co above bcc.", "r²SCAN can give a metal moments that are too large, or that the real one lacks, and can choose the wrong order.", "r²SCAN puts the magnetic metals Cr, Fe and Co too low in energy beside many of their compounds, so this crystal's energy above the hull may be too high."], "caution": "The crystal's structure or ground state is in some doubt; see the notes after the results.", "structure": {"cell": {"a": 4.852, "c": 4.534}, "sites": [["Cr", "6k", 0.3353, 0, 0.2454], ["N", "1a", 0, 0, 0], ["N", "2d", "1/3", "2/3", 0.5]], "relaxed_in": "r²SCAN", "starting_structure": "a measured one from the Crystallography Open Database"}, "values": {"replaces": "Cr", "heat_of_solution_from_its_element_eV": 1.24, "chemical_potential_of_the_replaced_atom_for_that_heat_from_its_element_eV": 0.0, "heat_of_solution_at_saturation_eV": 1.24, "change_of_volume_Å3_per_solute_atom": 1.8}, "ground_state": {"method": "r²SCAN", "program": "dft", "energy_above_hull_meV_per_atom": 138, "magnetic_order": "antiferromagnetic"}, "notes_on_the_results": {"notes": ["Its heat of solution on Cr is 1.24 eV, counted from fcc Cu (space group Fm-3m). By these energies the host lies above a mixture of other phases, and so can't grow in equilibrium. The conditions that those would set stand in for its growth, with a chemical potential, counted from the element at 0 K, of 0.00 eV for Cr. The heat would be 1.43 eV on Cr, 3.31 eV on N1 and 3.41 eV on N2. None of the compounds of Cu that were calculated would form first in that growth, so the heat at saturation is the same. The higher the heat at saturation, the less dissolves. The host lies 138 meV per atom above its competing phases of other formulas, and is taken as level with them for the chemical potentials, which is a convention: setting them by the host and some of those phases could move a heat by many times that much.", "With the Cu on Cr, relaxing moves the nearest atoms: 3 N by 0.07 Å outwards on average. The Cu ends 0.26 Å off the site, and as nearest neighbours has 3 N at 2.09 Å. By the cell's stress and the host's bulk modulus, each atom of Cu would swell the crystal by 1.8 Å³, or 18% of a mean atom's volume. The Cu itself has next to no moment. The cell has a net moment of 2.59 μB.", "On Cr the Cu would change the volume by +1.5 Å³, and has 3 N at 2.03 to 2.13 Å. On N1 it would change the volume by +13.7 Å³, ends 0.82 Å off the site, and has 6 Cr at 2.15 to 2.54 Å. On N2 it would change the volume by +15.1 Å³, ends 0.51 Å off the site, and has 6 Cr at 2.20 to 2.43 Å and 2 N at 2.63 Å.", "No site between the atoms was calculated. Each cell was relaxed again after the Cu had been pushed 0.3 Å off its place, so that no symmetry could hold it. That lowered the cell's energy by 0.38 eV for the lone Cu on N1, and the results above are for that form. A lower form may still have been missed. Zero-point motion and the entropy of vibrations are left out.", "The remaining notes are on the crystal's structure and ground state.", "Another structure of this formula, one built by analogy with a form of Mn₂N, in space group Pbcn, lies 11 meV per atom below the crystal.", "In its magnetic order, a distortion strains the crystal by up to 1.1% and shifts atoms by up to 0.08 Å, which is averaged out in the structure that is given."]}, "run_times": {"this_property": ["Choice of a supercell: 2 s on 16 vCPUs (AMD EPYC).", "r²SCAN single point (18 atoms, 768 k-points, spin-polarised): 31 s on 16 vCPUs (AMD EPYC).", "r²SCAN single point, 17 runs (spin-polarised): from 38 s (18 atoms, 768 k-points) to 12 min (72 atoms, 192 k-points) on 16 vCPUs (AMD EPYC), summing to 59 min.", "r²SCAN relaxation in a fixed cell, 13 runs (72 atoms, 3×3×3 k-mesh, spin-polarised): from 66 s (8 steps) to 8.3 min (13 steps) on 16 vCPUs (AMD EPYC), summing to 43 min.", "Together these used 27 vCPU-hours.", "Its runs, timed or not, include those on the perfect crystal, but not any shared ones behind its elements' energies and its competing phases."]}}